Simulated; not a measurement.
{"formula": "CaHfZn", "space_group": "P4/nmm", "property": "Bader charges", "method": {"name": "r²SCAN, with Bader's analysis of the density", "program": "our DFT code", "known_error": "In our tests on over 100 crystals, our DFT code's and VASP's mean charges of an element differed by 0.01 e in the median, and by about 0.3 e at most, in perchlorates, where our DFT code's match a calculation with all the electrons."}, "notes": ["A Bader charge is not an oxidation state: in a salt it's usually smaller, and in an alloy it also counts how the atoms share the space.", "Our own script averages the atoms' charges, and gives any maximum of the density on a bond between two like atoms of a non-metal or metalloid to those atoms.", "Electrons between the atoms, as in an electride, count as an atom's unless the density has a maximum there.", "The values leave out spin–orbit coupling."], "structure": {"origin_choice": 2, "cell": {"a": 3.462, "c": 12.035}, "sites": [["Ca", "2c", 0.25, 0.25, 0.1342], ["Hf", "2c", 0.25, 0.25, 0.4213], ["Zn", "2c", 0.25, 0.25, 0.6986]], "relaxed_in": "r²SCAN", "starting_structure": "a calculated one from the Open Quantum Materials Database"}, "values": {"mean_charges_e": {"Ca": 1.12, "Hf": 0.71, "Zn": -1.8}, "mean_basin_volumes_Å3": {"Ca": 19.0, "Hf": 19.2, "Zn": 33.7}, "electrons_outside_the_atoms_per_formula_unit": 0.03}, "ground_state": {"method": "r²SCAN", "program": "our DFT code", "energy_above_hull_meV_per_atom": 67, "magnetic_order": "none"}, "notes_on_the_results": {"notes": ["The density has maxima away from the nuclei, whose 0.03 electrons per formula unit belong to no atom."]}, "run_times": {"this_property": ["Our DFT code, r²SCAN single point with Bader charges (6 atoms, 588 k-points): 27 s on 4 vCPUs (AMD EPYC)."]}}